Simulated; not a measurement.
{"formula": "SrMg2Sn2O7", "space_group": "I4/mmm", "property": "effective masses", "method": {"name": "r²SCAN without spin–orbit coupling or phonons, as the bare bands' conductivity masses, averaged over each edge's carriers at 300 K", "program": "The DFT code and BoltzTraP2 26.3.1", "known_error": "In our tests against HSE06 with spin–orbit coupling, r²SCAN's mean masses were 8% off for the electrons of 12 semiconductors and 13% off for the holes of nine, which were mostly too light."}, "notes": ["A carrier's mass is the harmonic mean over directions.", "The distance to the next band is the least at one k-point, among the states within 0.1 eV of the edge.", "Values are capped at 50 mₑ. A heavier mass is only rough, and the interpolation's noise can make it far too light.", "Coordinates of k are in the reciprocal axes of the conventional cell.", "The remaining notes are on the crystal's structure and ground state.", "The gap of an oxide of Zn, Cd, In or tetravalent Sn in r²SCAN is often half the real one."], "caution": "Some of these results are doubtful; see the notes after them.", "values": {"electron_mass_mₑ": 0.33, "electron_masses_by_direction_mₑ": {"in the ab plane": 0.3, "along c": 0.42}, "electron_density_of_states_mass_mₑ": 0.33, "effective_density_of_conduction_states_at_300_K_per_cm3": 4.7e+18, "conduction_bottom_at": "Γ", "distance_to_the_next_conduction_band_eV": 2.2, "hole_mass_mₑ": 1.5, "hole_masses_by_direction_mₑ": {"in the ab plane": 0.99, "along c": "over 50"}, "hole_density_of_states_mass_mₑ": 3.3, "effective_density_of_valence_states_at_300_K_per_cm3": 1.5e+20, "valence_top_at": "zone-boundary point k = (0.5, 0.5, 0.5)", "distance_to_the_next_valence_band_eV": 0.02}, "structure": {"cell": {"a": 4.111, "c": 17.106}, "sites": [["Sr", "2a", 0, 0, 0], ["Mg", "4d", 0, 0.5, 0.25], ["Sn", "4e", 0, 0, 0.3837], ["O", "2b", 0, 0, 0.5], ["O", "4e", 0, 0, 0.2637], ["O", "8g", 0, 0.5, 0.1201]], "relaxed_in": "r²SCAN", "starting_structure": "a calculated one from the Alexandria database"}, "ground_state": {"method": "r²SCAN", "program": "dft", "energy_above_hull_meV_per_atom": 68, "magnetic_order": "none"}, "notes_on_the_results": {"notes": ["Holes, whose edge lies at the zone-boundary point k = (0.5, 0.5, 0.5): 0.99 mₑ in the ab plane and 2800 along c, with a harmonic mean of 1.49. Their density-of-states mass, with all bands and valleys, is 3.30 mₑ. At the edge's own wavevector, the next band lies 0.04 eV lower. Among the states within 0.1 eV of the edge, that vertical distance falls to about 0.02 eV.", "HSE06 puts the valence top at zone-boundary point k = (0.5, 0.5, 0), so the holes' masses may differ from these."]}, "run_times": {"this_property": ["r²SCAN single point with band energies, 4 runs (12 atoms, 64 k-points): from 5 s (bands at 1 k-point) to 17 s (bands at 124 k-points) on 4 vCPUs (AMD EPYC), summing to 40 s.", "r²SCAN single point with band energies, 3 runs (12 atoms, 64 k-points): from 8 s (bands at 164 k-points) to 10 s (bands at 320 k-points) on 16 vCPUs (AMD EPYC), summing to 26 s.", "BoltzTraP2, band interpolation and Boltzmann transport (12 atoms, 3 bands, 335 irreducible k-points): 12 s on 4 vCPUs (Intel Xeon).", "Together these used 10 vCPU-minutes."]}}